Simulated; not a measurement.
{"fragment": "Al(CH3)2I", "formula": "AlC2H6I", "face": "Mo(110)", "about": "Part of a network of reactions for the thermal atomic layer deposition of Mo on itself. The slab was cut from the crystal at rev-vdW-DF2's lattice (a = 3.149 Å), and is 6.7 Å thick, with its lowest 50% of atoms held. In rev-vdW-DF2's tests of this slab with Cl, CO and an adatom, a finer k-mesh than the energies' moved an energy of adsorption by up to 0.03 eV (1.5%), a wider cell (where the site was the same) by 0.02 eV (0.8%), and more held layers by 0.02 eV (0.9%), where the percentages are of those energies' mean size. ", "method": "Plane-wave PAW DFT. rev-vdW-DF2 made the structures and vibrations, from starts that learned potentials proposed, and r²SCAN+rVV10, optB88-vdW and RPBE are single points on those structures. optB88-vdW is close kin to rev-vdW-DF2, so their agreement shows little, and RPBE has no dispersion, so it binds large fragments too weakly. A star marks what is adsorbed. Each fragment is alone in its cell on a clean face, where a film that grows is crowded and rough. Energies are electronic, with no zero-point energy unless they say so. The slab is Mo64, with its lowest 32 atoms held, in a cell of 1.12 nm² by 27.5 Å, with a dipole correction. Its k-mesh is 2×2 shifted for structures and 3×3 for energies, which are extrapolated from a Gaussian smearing of 0.2 eV. Each energy had a search for lower electronic states. rev-vdW-DF2's also tested for a magnet, and the other methods have spin only where it found one. Free molecules and solids were relaxed in rev-vdW-DF2 too, in cells and meshes of their own, and each method has one cutoff for them and the slab. Atoms count as bonded within 1.22 times the sum of their covalent radii plus 0.1 Å, and hollows of different stacking aren't told apart. Wavenumbers are with the slab held still, so by the reduced mass the stretch of a bond to one of its atoms is too low, by up to about half where that atom is much the lighter.", "search": "The learned potential PET-MAD relaxed 112 starts, which were made by docking it at random sites. It then tried 64 changes to the lowest. Another learned potential relaxed 144 more starts. DFT relaxed 6 of the proposed structures.", "known_errors": ["Against 9 binding energies of H, O and small molecules on Ru, Rh and Ir, derived from measurements, the mean absolute error was 0.33 eV (29% of the mean size) in rev-vdW-DF2, 0.49 (43%) in r²SCAN+rVV10, 0.33 (29%) in optB88-vdW and 0.29 (25%) in RPBE. In rev-vdW-DF2, all of them were too strong. RPBE's error is mostly that of NH₃ and two alkanes, which it binds too weakly or not at all. In rev-vdW-DF2, 7 differences between them of over 0.2 eV (0.61 on average) were 25% off, and 100% had the right sign. So rev-vdW-DF2 missed our pass mark (0.2 eV and 25%, with differences under 50% off and 85% right in sign). Trends between faces are barely tested. No measured case had a halogen, a precursor or a large ligand, or was on Mo or a compound.", "In all 26 whole reactions that were checked against tabulated enthalpies (of metal halides, carbonyls and RuO₄), all four methods put the way from the gaseous precursor to the film too far uphill, by a mean 1.6 to 1.9 eV a molecule (47% to 57% of the mean size). Their spread doesn't show this error, and how it's shared among the steps is unknown.", "A random 75 early fragments were searched again, about three times as hard and from another seed. In rev-vdW-DF2 that found a state over 0.1 eV lower (3% of a mean formation energy) in 6 of them, by at most 0.8 eV. The larger ones among them had had about 50 to 65 starts on PET-MAD, where later ones have 112."], "first_starts_that_became_something_else_on_PET-MAD": {"Al(CH3)2* + I*": 99, "Al(CH3)* + CH3* + I*": 4, "AlH(CH3)* + CH2* + I*": 1, "Al(CH3)I* + CH3*": 1}, "doubts": ["Some of these results are doubtful; see the notes after them."], "notes_on_the_results": {"doubts": ["It has a pose in rev-vdW-DF2 that counts as broken, though its Al–C distance is only 2.75 Å, so whether it stays whole depends on where a bond is taken to end."]}, "run_times": ["a search for a fragment's poses with the learned potential PET-MAD (74 atoms): 481 s on 16 vCPUs (Intel Xeon).", "relaxations with a learned potential, and not DFT (74 atoms): 25 s on one shared H100.", "rev-vdW-DF2 relaxation of a slab, 7 runs (64 to 74 atoms): 29 to 1,668 s each on 16 vCPUs (AMD EPYC, Intel Xeon).", "rev-vdW-DF2 single point on a slab, with a search for lower electronic states, 2 runs (64 atoms): 26 to 284 s each on 16 vCPUs (AMD EPYC).", "r²SCAN+rVV10 single point on a slab, with a search for lower electronic states (64 atoms): 130 s on 16 vCPUs (AMD EPYC).", "optB88-vdW single point on a slab, with a search for lower electronic states (64 atoms): 62 s on 16 vCPUs (AMD EPYC).", "RPBE single point on a slab, with a search for lower electronic states (64 atoms): 35 s on 16 vCPUs (AMD EPYC)."]}